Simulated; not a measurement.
{"formula": "LaZnIn4", "space_group": "P2_1/m", "property": "optical response and colour of a metal", "method": {"name": "r²SCAN", "program": "dft", "known_error": "In our tests on 21 metals, its reflectance near 633 nm missed the measured one by 4 percentage points in the median, but by 19 to 28 in copper, TiN and AuAl₂, and in an earlier test by 38 in VN."}, "notes": ["The spectrum is that of independent particles, without local fields or spin–orbit coupling. The free electrons' damping isn't calculated, but taken as 0.1 eV. The transitions between bands are smeared by 0.1 eV, and their lifetimes, which would smooth peaks and dips, are left out.", "A reflectance is a flat surface's at normal incidence, and the colour is that of its mirror reflection in daylight. They and ε are means over polarisations. The film is free-standing and has that mean ε, and the sunlight is AM1.5G. The sphere is far smaller than the wavelength, and a value for a range is a mean over photon energy.", "r²SCAN misplaces the f levels of La, so the transitions from or to them are unreliable.", "The lowest plasmon is taken as the first energy at which ε₁ rises through zero with an ε₂ under 2, or under 5 if that zero is sharp. The strongest peak of energy loss can lie far higher. Over 8 eV ε₁ often grazes zero, so the plasmon can be many eV wide, and another zero could have counted. Its energy hasn't been tested against measurement."], "values": {"unscreened_plasma_energy_of_free_electrons_eV": 4.9, "least_unscreened_plasma_energy_over_polarisations_eV": 4.79, "polarisation_of_plasmon_and_onset": "none, as they are those of the mean ε", "lowest_plasmon_eV": 11.55, "interband_onset_eV": null, "reflectance_percent": {"450 nm": 67, "550 nm": 66, "633 nm": 66, "650 nm": 67}, "permittivity_at_633_nm": {"ε1": -11, "ε2": 23}, "interband_ε2": {"0.5 eV": 114, "0.75 eV": 80, "1 eV": 51, "1.25 eV": 40, "1.5 eV": 31, "2 eV": 23, "3 eV": 14, "5 eV": 4.3}, "plasmonic_quality_−ε1/ε2_at_633_nm": 0.48, "colour_CIELAB": {"L*": 85, "a*": 0, "b*": -1, "C*": 1}, "sunlight_absorbed_by_an_opaque_piece_percent": 28, "daylight_through_a_10_nm_film_percent": 17, "width_of_hyperbolic_range_eV": 0.0, "absorption_of_a_small_sphere_in_water_um2_per_um3": {"400 to 700 nm": 11, "700 to 1350 nm": 3.3}, "mean_interband_ε2_from_800_to_2500_nm": 59}, "structure": {"cell": {"a": 4.554, "b": 7.367, "c": 9.189, "beta": 104.09}, "sites": [["La", "2e", 0.3882, 0.25, 0.7762], ["Zn", "2e", 0.7303, 0.25, 0.4607], ["In", "2a", 0, 0, 0], ["In", "2e", 0.5725, 0.25, 0.1464], ["In", "4f", 0.1809, 0.0488, 0.361]], "relaxed_in": "r²SCAN", "starting_structure": "a calculated one from the Alexandria database"}, "ground_state": {"method": "r²SCAN", "program": "dft", "energy_above_hull_meV_per_atom": 52, "magnetic_order": "none"}, "notes_on_the_results": {"notes": ["The free electrons' plasma energy is 4.90 eV (5.0 along b, 4.9 at 34° from a and 4.8 at 20° from c). With the transitions between bands, the lowest plasmon lies at 11.55 eV, where the mean ε₁ rises through zero and ε₂, with the free electrons' part, is 0.25.", "The mean ε₂ of the transitions between bands is already over 1 at 0.3 eV, the lowest energy that is looked at, so no onset is given. A clear window, in which it stays under 1 just above the plasmon, is looked for only where the plasmon lies under 5 eV.", "At 633 nm, depending on the polarisation, the reflectance runs from 62 to 68%, a contrast of 6 points.", "The absorption of a small sphere of it in water has no strong, clear peak between 0.5 and 5 eV, but rises to 80 μm² per μm³ by 5 eV. The sphere's plasmon needs ε₁ near −3.5 and a small ε₂.", "The remaining notes are on the crystal's structure and ground state.", "The crystal's structure is within 0.1 Å of space group Cmcm."]}, "run_times": {"this_property": ["r²SCAN single point with independent-particle optics (12 atoms, 192 k-points, 96-point k-mesh for the optics, 183 bands, k·p interpolation between the k-points): 74 s on 16 vCPUs (AMD EPYC)."]}}